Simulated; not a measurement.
{"formula": "Nb2Fe3Ge", "space_group": "R-3m", "property": "magnetocrystalline anisotropy and orbital moments", "method": {"name": "r²SCAN with spin–orbit coupling, in the projected form, by second variation, summed by tetrahedra, without the spins' canting", "program": "dft", "known_error": "On 20 ferromagnetic metals in our tests, given their measured structures and orders, it had the measured easy direction for 16 and the anisotropy constant within a factor of two for 10, but another order can reverse its sign. r²SCAN has no unique form for spins that can tilt. On 60 random magnets with small cells, in the DFT code but with smearing, older PAW data and coarser k-meshes, the spin–orbit part in its multicollinear form, which we trust less, differed from the projected form's by a median of 21%, and had the other sign for 6."}, "notes": ["The anisotropy is for 0 K, and includes the dipolar energy. We haven't tested the orbital moments against measurements.", "The remaining notes are on the crystal's structure and ground state.", "r²SCAN puts the magnetic metals Cr, Fe and Co too low in energy beside many of their compounds, so one that has been made can seem unstable, most of all where that element is among its competing phases.", "r²SCAN can give a metal moments that are too large, or that the real one lacks, and can choose the wrong order."], "caution": "The crystal's structure or ground state is in some doubt; see the notes after the results.", "structure": {"cell": {"a": 4.854, "c": 12.272}, "sites": [["Nb", "6c", 0, 0, 0.375], ["Fe", "9d", 0.5, 0, 0.5], ["Ge", "3a", 0, 0, 0]], "relaxed_in": "r²SCAN", "starting_structure": "a calculated one from the Alexandria database"}, "values": {"anisotropy_constant_MJ_per_m3": 0.62, "anisotropy_energy_meV_per_magnetic_atom": 0.11, "easy_axis": "c", "direction_is_clear_of_the_k_point_error": true, "orbital_moments_μB": {"spins along c": {"Nb": 0.009, "Fe": 0.051}, "spins along a": {"Nb": -0.005, "Fe": 0.055}}}, "ground_state": {"method": "r²SCAN", "program": "dft", "energy_above_hull_meV_per_atom": 29, "magnetic_order": "antiferromagnetic"}, "notes_on_the_results": {"notes": ["In the calculated order, spins are parallel out to 4.20 Å, and opposed in all of the Fe–Fe pairs at 4.32 Å and in none at 4.85 Å. The real crystal's pattern can be another.", "Spin–orbit coupling is added to the collinear state by second variation. In r²SCAN the spin moments within atomic spheres are Nb ±0.16, Fe ±2.49 μB.", "The easy axis is c. Spins at right angles to it, along a, cost 0.107 meV per magnetic atom more, so K = 0.62 MJ/m³, to within about 0.02 from the k-points and how they are summed.", "In meV per magnetic atom, the energy along a less that along c is made of +0.215 from spin–orbit coupling in second variation with smearing, +0.007 from removing the smearing and −0.115 from the dipolar fields between the atoms (without a sample's shape). Half the change in each element's spin–orbit energy is Nb +0.074, Fe +0.116, Ge +0.010. That splits what two elements cause together equally between them, and would add up to the first part if second order were exact.", "Orbital moments are means over a site's atoms, projected on orthogonalised (Löwdin) atomic orbitals, in second variation, and positive where parallel to the atom's spin.", "The dipolar part is summed over the spin density of the run without spin–orbit coupling. It leaves out each atom's field on itself, taking an atom to be all the points that lie nearest to it. With touching spheres as the atoms, it would be −0.114 meV per magnetic atom, in place of −0.115.", "In its projected form, r²SCAN sees the spin density only along the direction that is being tested, so a tilt of the spins away from that direction has no exchange field. Symmetry lets the spins cant when they lie along some of these directions. The projected form leaves out the energy of that canting, which can exceed the whole anisotropy, and reverse its sign.", "The finest k-mesh has 2,048 points. The directions' energies are summed on it by tetrahedra, which have no smearing but converge more slowly with the k-mesh. The density, the spin and orbital moments and the elements' shares have a Gaussian smearing of 0.1 eV. The PAW data and the cutoff, of 561 eV, are the defaults of the DFT code.", "The remaining notes are on the crystal's structure and ground state.", "Another structure of this formula, one built by analogy with a form of Nb₂Co₃Ge, in space group P6_3/mmc, lies 10 meV per atom below the crystal."]}, "run_times": {"this_property": ["r²SCAN single point (12 atoms, 256 k-points, spin-polarised): 17 s on 4 vCPUs (Intel Xeon).", "NumPy and SciPy, dipolar sum over the spin density: 4 s on 4 vCPUs (Intel Xeon).", "r²SCAN single point with force-theorem magnetic anisotropy, continued from the converged state (12 atoms, 256 k-points, 2,048-point k-mesh for the non-self-consistent bands, spin-polarised): 4.2 min on 4 vCPUs (Intel Xeon).", "Together these used 18 vCPU-minutes."]}}